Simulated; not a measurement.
{"formula": "LaMg3Ag", "space_group": "Pnma", "property": "electric field gradients and quadrupole couplings", "method": {"name": "r²SCAN", "program": "dft", "known_error": "These runs use the DFT code's usual PAW data, as the ground state did."}, "notes": ["The gradients are for atoms at rest. Vzz is the tensor's principal value of largest size. A coupling is the size of eQVzz/h, for the isotope's tabulated quadrupole moment Q (Stone, IAEA, INDC(NDS)-0833, 2021). A site's number counts its element's sites in the structure's order.", "The gradients are those of the magnetic state, whose order, uneven filling of the orbitals or slight distortion can give a site a gradient or an asymmetry that the structure's symmetry forbids. Where it makes a site's atoms differ, the largest is given. An NQR line leaves out the hyperfine field of that order, which would split it."], "caution": "Some of these results are doubtful; see the notes after them.", "values": {"sites": {"La": {"Vzz_1e21_V_per_m2": -7.18, "asymmetry": 0.95, "Vzz_axis": "along b", "isotope": "139La", "quadrupole_coupling_size_MHz": 35.7, "highest_NQR_line_MHz": 6.91}, "Mg1": {"Vzz_1e21_V_per_m2": -0.88, "asymmetry": 0.19, "isotope": "25Mg", "quadrupole_coupling_size_MHz": 4.24, "highest_NQR_line_MHz": 1.26}, "Mg2": {"Vzz_1e21_V_per_m2": -0.74, "asymmetry": 0.4, "isotope": "25Mg", "quadrupole_coupling_size_MHz": 3.55, "highest_NQR_line_MHz": 1.03}, "Mg3": {"Vzz_1e21_V_per_m2": -1.41, "asymmetry": 0.83, "isotope": "25Mg", "quadrupole_coupling_size_MHz": 6.78, "highest_NQR_line_MHz": 1.84}, "Ag": {"Vzz_1e21_V_per_m2": 1.14, "asymmetry": 0.15}}}, "structure": {"cell": {"a": 9.394, "b": 4.374, "c": 12.314}, "sites": [["La", "4c", 0.1692, 0.25, 0.0047], ["Mg", "4c", 0.055, 0.25, 0.4158], ["Mg", "4c", 0.3529, 0.25, 0.2838], ["Mg", "4c", 0.3957, 0.25, 0.7309], ["Ag", "4c", 0.1301, 0.25, 0.6343]], "relaxed_in": "r²SCAN", "starting_structure": "a calculated one from the Alexandria database"}, "ground_state": {"method": "r²SCAN", "program": "dft", "energy_above_hull_meV_per_atom": 47, "magnetic_order": "antiferromagnetic"}, "notes_on_the_results": {"notes": ["At Mg1, Mg2, Mg3 and Ag, a coarser mesh of k-points may change the gradient by up to a quarter, or by 0.04 × 10²¹ V/m² where it is small.", "Where the asymmetry is near 1, Vzz's sign and axis say little.", "The remaining notes are on the crystal's structure and ground state.", "DFT often gives a metal weak moments that the real one lacks, so this one's may not be real."]}, "run_times": {"this_property": ["r²SCAN single point with electric field gradients (20 atoms, 400 k-points, spin-polarised): 3.6 min on 16 vCPUs (Intel Xeon).", "r²SCAN single point with electric field gradients on a coarser k-mesh as a check (20 atoms, 192 k-points, spin-polarised): 3.7 min on 16 vCPUs (Intel Xeon).", "Together these used 1.9 vCPU-hours."]}}